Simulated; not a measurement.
{"formula": "KLiUSe3", "space_group": "Cmcm", "property": "band gap", "method": {"name": "HSE06, without phonons or spin–orbit coupling", "program": "dft", "known_error": "We have no test on such magnets, and in our tests on four magnetic dioxides of actinides HSE06 missed the measured gap by 0.3 eV on average."}, "notes": ["The least direct gap is taken within one spin.", "HSE06's band edges were sought on its k-mesh, at points where the ground state's bands lie at or near their edges, and where its own levels pointed to a narrower gap. So a place that symmetry doesn't fix is usually taken from those bands, and is only rough.", "HSE06 with spin–orbit coupling isn't set up here for magnets.", "Spin–orbit coupling, which is left out, splits a partly filled f shell, and may change this gap markedly.", "Coordinates of k are in the reciprocal axes of the conventional cell.", "The remaining notes are on the crystal's structure and ground state.", "A partly filled 5f shell has several states in r²SCAN, and a calculation can end in one that is up to 0.1 eV per atom above the lowest, with another gap and another ranking of the magnetic orders.", "The ground state's moments on uranium are the spins alone, without the orbital moments that spin–orbit coupling brings. The real moments on uranium, and their order, may be quite different, or they may vanish.", "r²SCAN puts the filled 5f levels of uranium too high and the empty ones too low, which can close a gap, and then makes its magnetic order unreliable.", "r²SCAN+rVV10 can give a metal moments that are too large, or that the real one lacks, and can choose the wrong order."], "caution": "Some of these results are doubtful; see the notes after them.", "structure": {"cell": {"a": 4.215, "b": 14.006, "c": 10.898}, "sites": [["K", "4c", 0, 0.2574, 0.25], ["Li", "4c", 0, 0.537, 0.25], ["U", "4a", 0, 0, 0], ["Se", "4c", 0, 0.9391, 0.25], ["Se", "8f", 0, 0.3707, 0.5543]], "relaxed_in": "r²SCAN+rVV10", "starting_structure": "a calculated one from the Open Quantum Materials Database"}, "values": {"band_gap_eV": 2.09, "gap_type": "indirect", "valence_top_at": "Γ", "conduction_bottom_at": "near k = (0.44, 0, 0)", "least_direct_gap_eV": 2.38, "least_direct_gap_at": "near k = (0.44, 0.67, 0)", "band_gap_with_spin_orbit_eV": null}, "ground_state": {"method": "r²SCAN+rVV10", "program": "dft", "energy_above_hull_meV_per_atom": 0, "band_gap_eV": 0.0, "band_gap_with_spin_orbit_eV": 0.0, "magnetic_order": "ferromagnetic", "kind_of_order_is_decided_in_this_method": false}, "notes_on_the_results": {"notes": ["Both edges belong to the majority spin.", "HSE06's state is the lower of two that were found with the d or f orbitals filled differently, by 5 meV per atom.", "The structure was relaxed as a metal's, since r²SCAN+rVV10 leaves it no gap.", "The remaining notes are on the crystal's structure and ground state.", "The magnetic order is undecided, since the lowest states are too close to rank with confidence.", "The gap depends on the order: in r²SCAN+rVV10 and on the same k-points, another state, with opposed spins and no net moment, has a gap of 0.77 eV."]}, "run_times": {"this_property": ["HSE06 single point with band energies (12 atoms, 81 k-points, bands at 7 k-points, spin-polarised): 17 min on 16 vCPUs (AMD EPYC).", "HSE06 single point with band energies (12 atoms, 81 k-points, bands at 7 k-points, spin-polarised): 13 min on 32 vCPUs (Intel Xeon).", "PBEsol+U single point, 2 runs (12 atoms, 10 k-points, spin-polarised): 13 s to 3.0 min each on 4 vCPUs (Intel Xeon).", "PBEsol+U search for the lowest filling of the orbitals (12 atoms, 10 k-points, spin-polarised, light settings): 6.1 min on 4 vCPUs (Intel Xeon).", "Together these used 12 vCPU-hours."]}}